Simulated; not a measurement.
{"formula": "La21Mn8C12Sb7", "space_group": "Fm-3m", "property": "electric field gradients and quadrupole couplings", "method": {"name": "r²SCAN", "program": "dft", "known_error": "In our tests on 74 crystals, none a known magnet or with a U, 83 quadrupole couplings lay typically 10% from the measured ones, but small ones can be far off, and in four salts with nearly degenerate d orbitals Fe's Mössbauer splittings were mostly 1.6 to 3 times too large."}, "notes": ["The gradients are for atoms at rest. Vzz is the tensor's principal value of largest size. A coupling is the size of eQVzz/h, for the isotope's tabulated quadrupole moment Q (Stone, IAEA, INDC(NDS)-0833, 2021). A site's number counts its element's sites in the structure's order.", "Spin–orbit coupling is left out, which can move the gradients at and beside Sb. In our tests it moved some heavy elements' by next to nothing, and Bi's in Bi₂Se₃ by over half.", "The remaining notes are on the crystal's structure and ground state.", "r²SCAN can give a metal moments that are too large, or that the real one lacks, and can choose the wrong order."], "caution": "Some of these results are doubtful; see the notes after them.", "structure": {"cell": {"a": 16.609}, "sites": [["La", "4a", 0, 0, 0], ["La", "32f", 0.1369, 0.1369, 0.1369], ["La", "48i", 0.5, 0.1702, 0.1702], ["Mn", "32f", 0.3065, 0.3065, 0.3065], ["C", "48g", 0.1043, 0.25, 0.25], ["Sb", "4b", 0.5, 0.5, 0.5], ["Sb", "24e", 0.2065, 0, 0]], "relaxed_in": "r²SCAN", "starting_structure": "a measured one from the Crystallography Open Database"}, "values": {"sites": {"La1": {"Vzz_1e21_V_per_m2": -1.06, "asymmetry": 0.0, "isotope": "139La", "quadrupole_coupling_size_MHz": 5.3, "highest_NQR_line_MHz": 1.14}, "La2": {"Vzz_1e21_V_per_m2": -5.75, "asymmetry": 0.07, "isotope": "139La", "quadrupole_coupling_size_MHz": 28.7, "highest_NQR_line_MHz": 6.14}, "La3": {"Vzz_1e21_V_per_m2": 8.43, "asymmetry": 0.17, "isotope": "139La", "quadrupole_coupling_size_MHz": 42.0, "highest_NQR_line_MHz": 8.97}, "Mn": {"Vzz_1e21_V_per_m2": 4.76, "asymmetry": 0.76, "isotope": "55Mn", "quadrupole_coupling_size_MHz": 38.0, "highest_NQR_line_MHz": 10.4}, "C": {"Vzz_1e21_V_per_m2": 1.32, "asymmetry": 0.57}, "Sb1": {"Vzz_1e21_V_per_m2": -1.47, "asymmetry": 0.0, "Vzz_axis": "along ⟨100⟩", "isotope": "121Sb", "quadrupole_coupling_size_MHz": 19.3, "highest_NQR_line_MHz": 5.79}, "Sb2": {"Vzz_1e21_V_per_m2": 2.59, "asymmetry": 0.27, "Vzz_axis": "along ⟨100⟩ (towards a neighbouring La)", "isotope": "121Sb", "quadrupole_coupling_size_MHz": 34.0, "highest_NQR_line_MHz": 10.1}}}, "ground_state": {"method": "r²SCAN", "program": "dft", "energy_above_hull_meV_per_atom": 0, "magnetic_order": "antiferromagnetic"}, "notes_on_the_results": {"notes": ["By Löwdin's projections, Sb1's p orbital along the axis of Vzz holds 1.38 electrons, and the two across it 1.37 each on average; Sb2's p orbital along the axis of Vzz holds 1.32 electrons, and the two across it 1.32 each on average. These counts move charge from anions to cations, so they compare only between sites with like neighbours, and to about 0.03 electron. In our tests an imbalance of under 0.2 electron followed the gradient poorly.", "The structure's symmetry would allow no gradient at Sb1, but the magnetic order, or a distortion too slight to be shown, breaks that symmetry.", "At La1, La2, La3, Mn and C, a coarser mesh of k-points may change the gradient by up to a quarter, or by 0.04 × 10²¹ V/m² where it is small.", "The gradients are those of the magnetic state, whose order, uneven filling of the orbitals or slight distortion can give a site a gradient or an asymmetry that the structure's symmetry forbids. Where it makes a site's atoms differ, the largest is given. Vzz runs from +1.20 to +2.59 at Sb2, from +7.45 to +8.43 at La3 and from +0.74 to +1.32 at C. An NQR line leaves out the hyperfine field of that order, which would split it.", "The remaining notes are on the crystal's structure and ground state.", "In its magnetic order, a distortion strains the crystal by up to 0.3% and shifts atoms by up to 0.04 Å, which is averaged out in the structure that is given."]}, "run_times": {"this_property": ["r²SCAN single point with electric field gradients, 2 runs (48 atoms, spin-polarised): 6.3 min (75 k-points) and 12 min (5×5×5 k-mesh) on 16 vCPUs (AMD EPYC).", "r²SCAN single point (48 atoms, 75 k-points, spin-polarised): 9.0 min on 16 vCPUs (AMD EPYC).", "Together these used 7.4 vCPU-hours."]}}